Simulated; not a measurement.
{"formula": "Ti5Mn4Pt", "space_group": "P4/mmm", "property": "magnetic moments under pressure", "method": {"name": "r²SCAN, from cells of slightly less and more volume with the shape and atoms relaxed, at 0 K", "program": "dft", "known_error": "In our tests of r²SCAN on three strongly magnetic metals, the net moment's fall with pressure was within 12% of the measured one in two of them, but three times too small in YFe₂, and in 29 crystals whose d ln m/d ln V was 1 or more, another meta-GGA found no magnetic order in half, and typically differed by a factor of two in the rest."}, "notes": ["The values leave out spin–orbit coupling.", "The remaining notes are on the crystal's structure and ground state.", "r²SCAN can give a metal moments that are too large, or that the real one lacks, and can choose the wrong order."], "caution": "The crystal's structure or ground state is in some doubt; see the notes after the results.", "structure": {"cell": {"a": 3.027, "c": 15.166}, "sites": [["Ti", "1a", 0, 0, 0], ["Ti", "2g", 0, 0, 0.202], ["Ti", "2g", 0, 0, 0.3891], ["Mn", "2h", 0.5, 0.5, 0.0986], ["Mn", "2h", 0.5, 0.5, 0.3002], ["Pt", "1d", 0.5, 0.5, 0.5]], "relaxed_in": "r²SCAN", "starting_structure": "a calculated one from the Alexandria database"}, "values": {"log_moment_slope_with_log_volume": 5.41, "hydrostatic_bulk_modulus_GPa": 127}, "ground_state": {"method": "r²SCAN", "program": "dft", "energy_above_hull_meV_per_atom": 31, "magnetic_order": "antiferromagnetic", "kind_of_order_is_decided_in_this_method": false}, "notes_on_the_results": {"notes": ["With 2% less and more volume (steps of 0.02 in ln V), and the shape and atoms relaxed, in the same magnetic order, the pressure changes by +2.78 and −2.31 GPa, which is a bulk modulus of 127 GPa. Each 1% of volume changes a by 0.34% and c by 0.31%.", "The integral of the spin density's size, which is 0.85 μB per atom, changes by −10.54% when squeezed and by +11.08% when stretched, so d ln m/d ln V is 5.41.", "The remaining notes are on the crystal's structure and ground state.", "The magnetic order is undecided, since the lowest states are too close to rank with confidence."]}, "run_times": {"this_property": ["r²SCAN relaxation in a fixed cell, 7 runs (20 atoms, 324 k-points, spin-polarised): from 49 s (2 steps) to 2.1 min (5 steps) on 16 vCPUs (AMD EPYC), summing to 9.6 min."]}}